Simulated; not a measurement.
{"material": "amorphous SiO₂/largely crystalline HfO₂ with an oxide layer of 75% Ce and 25% Ga", "family": "dipole layers between amorphous silica and largely crystalline hafnia", "design": {"dopant": "Ce", "codopant": "Ga", "share": 25}, "added_cations_1e14_per_cm2": {"Ce": 5.44, "Ga": 1.81}, "method": "Learned potentials made this structure. NEP89 quenched the two films, and PET-MAD relaxed them, and then, with every mass set to 25 u, melted the middle of the stack at 5000 K, held it at 3200 K for 4.5 ps, cooled it to 1400 K in 9 ps and then to 100 K, and relaxed it. r²SCAN at 500 eV (PAW, Γ point, dipole correction) then relaxed it for up to 12 steps, towards 0.12 eV/Å. Atoms tagged 0 stayed where the potentials put them, and those tagged 2 moved as one body. The undoped stacks' and crystalline oxides' values were calculated beforehand in the DFT code, with the same PAW files. A threshold shift is the vacuum step of a blank, which is the same stack with a layer of HfO₂, less this stack's.", "check_against_measurements": "This method missed its check: for six elements, differences between mean shifts were 0.32 V off, where 0.25 was allowed and predicting no change gives 0.44. That supports a large change's direction, and not its size. The other quantities are unchecked. No measured shift was compared for Ce. No measured shift was compared for Ga.", "limits": "There is no silicon channel, gate metal or fixed charge, and the layer was put at the interface by hand. The potentials have no explicit long-range electrostatics. PET-MAD's energies favour large dipoles more than r²SCAN's do, so it probably exaggerates differences between layers. The slab's free faces can set its gap. The melt's height is fixed by an assumed volume for each oxide, which the added thickness mostly repeats.", "note": "This is one small glass. Its step scatters from glass to glass by 0.6 to 1.2 V, depending on the layer, so only the mean of many is a prediction. A state's shares are as the DFT code divides it among the atoms, and another division would give other shares.", "zero_of_the_shifts": "The blank only adds HfO₂ to HfO₂, which should shift nothing, yet its vacuum step lies 0.26 ± 0.05 V from that of the stack with no layer, for an unknown cause. So the zero of these shifts is unsure by about that much, and those from the blank were mostly more negative than the measured ones.", "threshold_shift_of_all_cells_V": {"mean": -0.463, "standard_error": 0.065, "cells": 123, "mean_from_the_stack_with_no_layer": -0.201}, "left_out_of_the_mean_because": "the gap was under 0.2 eV", "r2SCAN": {"vacuum_step_hafnia_less_silica_eV": -2.597, "slab_gap_eV": 0.052, "highest_filled_state_shares": {"O": 0.95, "Si": 0.05, "Hf": 0.0, "Ce": 0.0, "Ga": 0.0}, "lowest_empty_state_shares": {"O": 0.04, "Si": 0.0, "Hf": 0.0, "Ce": 0.96, "Ga": 0.0}, "threshold_shift_V": 0.739, "largest_force_left_eV_per_angstrom": 0.11, "dopants": {"Ce": {"effective_coordination_number": 4.78, "oxygen_bond_angstrom": 2.245, "share_of_its_oxygens_on_Si": 0.33, "share_of_its_oxygens_on_Hf": 0.82}, "Ga": {"effective_coordination_number": 3.96, "oxygen_bond_angstrom": 1.857, "share_of_its_oxygens_on_Si": 0.14, "share_of_its_oxygens_on_Hf": 0.86}}, "Si_O_Si_bridges": 41, "oxygens_on_one_Si": 15, "O_O_bonds": 0}, "structure_from_the_learned_potentials": {"cell_angstrom": [10.5, 10.5, 29.0], "elements": "O O Si O Si O O O O O Si Si O O O O O O O Si O O Si O O O O O Si O O O O Si O Si O Si O O Si O O O Si O O O Si O Si Si Si Si Si O O O O O O O O O Si Si Si Si O Si O Si Hf O O O Hf Hf O O O O O O Hf Hf O O O O O O O O O O O O O O O Hf Hf O O Hf Hf O O Hf Hf O O O Hf O O Hf Hf Hf O Hf O O O O O Hf O O Hf Hf O Hf O O O O Hf Hf O O Hf Hf O Ce O O O Ce O O Ga Ce O O O Ce Ga Ce O O O O O O Ce", "tags": "00010011011110000011101100110101000001010110010010111111110011111000000011221221212122212111122122222211211112222122112211212112221121111212111211111111111111111111111", "positions_angstrom": [[3.497, 2.172, 6.127], [4.709, 10.22, 8.454], [0.591, 2.062, 8.489], [7.462, 2.579, 8.896], [2.102, 1.363, 6.137], [1.678, 7.81, 5.029], [0.895, 1.881, 10.124], [3.168, 0.302, 10.51], [9.574, 1.588, 8.145], [8.532, 0.811, 10.515], [6.992, 3.969, 9.547], [1.038, 5.774, 11.092], [5.614, 3.764, 10.35], [1.025, 2.388, 5.472], [9.637, 4.157, 6.22], [4.038, 8.484, 5.681], [7.383, 0.137, 8.096], [5.687, 0.768, 6.287], [4.546, 6.309, 10.516], [4.354, 3.462, 9.36], [10.335, 6.022, 10.032], [10.448, 8.305, 8.762], [4.633, 10.224, 10.094], [8.133, 4.302, 10.659], [1.365, 6.654, 7.41], [8.922, 6.267, 7.841], [8.281, 7.614, 10.105], [2.368, 7.576, 9.582], [2.509, 8.99, 5.787], [6.499, 7.051, 11.985], [2.26, 10.498, 5.262], [4.827, 8.826, 10.836], [4.19, 7.248, 8.058], [8.236, 1.189, 8.964], [9.948, 6.637, 5.494], [6.011, 10.142, 7.428], [7.526, 5.428, 5.8], [3.445, 6.236, 9.306], [5.747, 3.474, 6.202], [4.172, 7.45, 13.0], [4.978, 2.168, 6.742], [1.276, 6.927, 12.213], [3.261, 2.862, 10.349], [4.911, 2.234, 8.385], [9.001, 5.64, 6.349], [6.028, 6.412, 15.083], [5.216, 6.1, 6.162], [1.629, 1.094, 7.686], [6.128, 8.667, 17.095], [0.963, 3.523, 7.849], [4.982, 7.403, 11.562], [9.47, 7.047, 9.16], [3.726, 0.685, 17.114], [2.384, 1.67, 10.899], [7.926, 7.726, 11.696], [3.868, 4.76, 8.53], [4.869, 0.659, 13.826], [0.302, 4.687, 12.2], [6.573, 4.87, 8.255], [2.074, 9.091, 7.34], [3.256, 9.868, 17.909], [5.929, 0.543, 10.734], [7.54, 1.315, 12.799], [2.905, 0.574, 15.658], [7.319, 0.311, 11.553], [6.244, 4.941, 6.648], [4.938, 7.596, 6.69], [1.471, 7.997, 8.335], [6.199, 8.6, 6.962], [1.042, 6.544, 5.811], [1.518, 5.007, 5.527], [0.704, 3.779, 6.247], [9.222, 3.49, 15.835], [7.708, 4.829, 16.14], [6.33, 6.52, 22.156], [9.83, 3.997, 21.966], [6.457, 4.222, 19.746], [8.079, 5.404, 22.448], [8.075, 9.284, 23.901], [7.734, 5.688, 20.348], [6.329, 3.995, 21.964], [6.522, 9.727, 18.29], [2.829, 6.519, 22.157], [2.379, 7.352, 19.334], [4.578, 5.405, 22.448], [1.078, 0.157, 22.433], [8.082, 6.845, 23.968], [8.044, 10.385, 20.275], [9.828, 1.276, 22.148], [7.592, 2.164, 16.677], [1.05, 6.515, 17.228], [1.51, 7.661, 14.834], [5.629, 2.423, 19.272], [4.576, 9.285, 23.905], [4.579, 6.844, 23.971], [5.061, 3.094, 14.842], [6.326, 9.248, 21.952], [4.577, 4.031, 23.917], [9.829, 6.522, 22.146], [4.577, 1.589, 23.962], [9.829, 9.251, 21.95], [6.33, 7.994, 23.538], [3.342, 1.977, 14.205], [1.141, 2.489, 19.881], [2.829, 9.245, 21.951], [5.583, 4.686, 15.978], [10.032, 3.684, 19.744], [8.115, 2.94, 19.554], [9.67, 5.176, 18.539], [1.078, 5.405, 22.446], [9.829, 7.992, 23.533], [1.08, 4.031, 23.918], [1.078, 1.588, 23.964], [4.917, 7.81, 19.797], [2.829, 7.994, 23.539], [2.828, 1.272, 22.146], [6.102, 9.237, 15.586], [3.155, 9.253, 19.812], [9.829, 2.738, 23.546], [6.328, 2.738, 23.544], [0.136, 4.915, 15.188], [7.159, 1.283, 18.5], [8.077, 4.031, 23.92], [0.876, 5.21, 20.411], [2.827, 3.995, 21.963], [4.599, 5.084, 20.29], [5.663, 5.018, 17.986], [4.577, 0.156, 22.432], [1.074, 6.844, 23.968], [6.328, 1.272, 22.15], [9.893, 9.878, 19.526], [0.374, 6.618, 19.116], [8.078, 1.589, 23.966], [1.734, 4.613, 16.554], [2.712, 4.608, 18.403], [1.248, 10.168, 20.211], [9.384, 7.958, 19.468], [1.077, 9.284, 23.904], [3.98, 6.23, 18.613], [8.078, 0.158, 22.433], [7.287, 7.55, 17.435], [8.657, 3.516, 13.889], [0.085, 6.448, 13.712], [2.828, 2.738, 23.542], [4.323, 0.23, 20.38], [9.229, 3.12, 12.024], [4.711, 7.782, 17.204], [0.278, 9.349, 17.478], [10.002, 1.588, 15.419], [0.707, 1.092, 16.938], [2.297, 5.28, 10.277], [2.278, 3.184, 15.319], [7.783, 6.676, 15.879], [6.491, 1.065, 14.899], [8.997, 7.061, 12.69], [7.686, 9.318, 12.013], [5.281, 1.018, 16.914], [3.984, 7.664, 14.996], [0.392, 7.969, 16.283], [7.018, 8.025, 20.006], [3.662, 5.577, 16.13], [0.255, 3.272, 17.322], [2.903, 1.887, 17.858], [9.372, 7.392, 15.337], [2.242, 1.794, 12.516], [9.374, 0.901, 18.319], [3.17, 2.808, 19.847]]}, "structure_after_r2SCAN": {"cell_angstrom": [10.5, 10.5, 29.0], "elements": "O O Si O Si O O O O O Si Si O O O O O O O Si O O Si O O O O O Si O O O O Si O Si O Si O O Si O O O Si O O O Si O Si Si Si Si Si O O O O O O O O O Si Si Si Si O Si O Si Hf O O O Hf Hf O O O O O O Hf Hf O O O O O O O O O O O O O O O Hf Hf O O Hf Hf O O Hf Hf O O O Hf O O Hf Hf Hf O Hf O O O O O Hf O O Hf Hf O Hf O O O O Hf Hf O O Hf Hf O Ce O O O Ce O O Ga Ce O O O Ce Ga Ce O O O O O O Ce", "tags": "00010011011110000011101100110101000001010110010010111111110011111000000011221221212122212111122122222211211112222122112211212112221121111212111211111111111111111111111", "positions_angstrom": [[3.497, 2.172, 6.127], [4.709, 10.22, 8.454], [0.591, 2.062, 8.489], [7.53, 2.609, 9.109], [2.102, 1.363, 6.137], [1.678, 7.81, 5.029], [0.858, 1.88, 10.107], [3.146, 0.315, 10.52], [9.574, 1.588, 8.145], [8.548, 0.69, 10.474], [6.947, 4.029, 9.583], [0.983, 5.788, 11.03], [5.562, 3.781, 10.354], [1.025, 2.388, 5.472], [9.637, 4.157, 6.22], [4.038, 8.484, 5.681], [7.383, 0.137, 8.096], [5.687, 0.768, 6.287], [4.471, 6.268, 10.505], [4.332, 3.462, 9.332], [10.24, 6.054, 10.04], [10.448, 8.305, 8.762], [4.611, 10.255, 10.076], [8.03, 4.501, 10.701], [1.365, 6.654, 7.41], [8.922, 6.267, 7.841], [8.202, 7.705, 10.016], [2.373, 7.577, 9.573], [2.509, 8.99, 5.787], [6.424, 7.055, 11.914], [2.26, 10.498, 5.262], [4.822, 8.831, 10.759], [4.19, 7.248, 8.058], [8.236, 1.189, 8.964], [9.948, 6.637, 5.494], [6.011, 10.142, 7.428], [7.526, 5.428, 5.8], [3.407, 6.219, 9.258], [5.747, 3.474, 6.202], [4.033, 7.529, 12.873], [4.978, 2.168, 6.742], [1.263, 6.97, 12.114], [3.23, 2.868, 10.315], [4.911, 2.234, 8.385], [9.001, 5.64, 6.349], [5.863, 6.81, 14.874], [5.216, 6.1, 6.162], [1.629, 1.094, 7.686], [5.931, 9.012, 16.864], [0.963, 3.523, 7.849], [4.913, 7.413, 11.482], [9.426, 7.089, 9.134], [3.581, 1.026, 16.895], [2.336, 1.683, 10.849], [7.817, 7.782, 11.593], [3.846, 4.752, 8.495], [4.794, 1.028, 13.599], [0.235, 4.738, 12.164], [6.573, 4.87, 8.255], [2.074, 9.091, 7.34], [3.081, 10.184, 17.632], [5.897, 0.579, 10.714], [7.535, 1.405, 12.686], [2.799, 0.912, 15.429], [7.299, 0.33, 11.492], [6.244, 4.941, 6.648], [4.938, 7.596, 6.69], [1.471, 7.997, 8.335], [6.199, 8.6, 6.962], [1.042, 6.544, 5.811], [1.518, 5.007, 5.527], [0.704, 3.779, 6.247], [9.022, 3.816, 15.718], [7.524, 5.196, 15.905], [6.122, 6.899, 21.869], [9.622, 4.376, 21.68], [6.27, 4.605, 19.476], [7.872, 5.784, 22.162], [7.867, 9.663, 23.615], [7.515, 6.113, 20.046], [6.122, 4.375, 21.678], [6.314, 10.058, 18.068], [2.621, 6.898, 21.871], [2.16, 7.708, 19.089], [4.371, 5.785, 22.161], [0.87, 0.536, 22.147], [7.875, 7.224, 23.682], [7.824, 10.786, 19.993], [9.621, 1.656, 21.861], [7.438, 2.514, 16.501], [0.94, 6.855, 16.975], [1.382, 8.008, 14.612], [5.422, 2.802, 19.068], [4.369, 9.664, 23.619], [4.371, 7.223, 23.684], [4.965, 3.435, 14.648], [6.118, 9.627, 21.666], [4.37, 4.41, 23.63], [9.622, 6.902, 21.86], [4.369, 1.968, 23.676], [9.622, 9.63, 21.664], [6.122, 8.374, 23.252], [3.253, 2.307, 14.013], [0.97, 2.848, 19.694], [2.621, 9.625, 21.665], [5.415, 5.068, 15.733], [9.871, 4.035, 19.399], [7.926, 3.331, 19.283], [9.456, 5.55, 18.19], [0.87, 5.784, 22.16], [9.622, 8.372, 23.246], [0.872, 4.41, 23.632], [0.871, 1.968, 23.678], [4.697, 8.171, 19.555], [2.621, 8.373, 23.252], [2.62, 1.651, 21.86], [5.857, 9.619, 15.378], [2.931, 9.603, 19.543], [9.621, 3.118, 23.259], [6.121, 3.117, 23.258], [-0.042, 5.179, 15.028], [6.937, 1.636, 18.31], [7.87, 4.41, 23.634], [0.632, 5.588, 20.101], [2.619, 4.374, 21.676], [4.412, 5.459, 20.03], [5.472, 5.379, 17.735], [4.369, 0.535, 22.146], [0.866, 7.223, 23.682], [6.121, 1.651, 21.863], [9.687, 10.237, 19.282], [0.139, 6.991, 18.818], [7.871, 1.968, 23.68], [1.582, 4.914, 16.35], [2.552, 4.915, 18.175], [1.049, 10.546, 19.914], [9.146, 8.322, 19.212], [0.87, 9.663, 23.618], [3.763, 6.576, 18.388], [7.871, 0.538, 22.146], [7.121, 7.927, 17.177], [8.379, 3.671, 13.807], [0.003, 6.672, 13.578], [2.621, 3.117, 23.256], [4.096, 0.613, 20.084], [9.122, 3.253, 11.981], [4.54, 8.099, 16.997], [0.103, 9.659, 17.285], [9.883, 1.947, 15.229], [0.565, 1.397, 16.728], [2.21, 5.264, 10.192], [2.163, 3.516, 15.123], [7.634, 7.033, 15.64], [6.386, 1.45, 14.698], [8.917, 7.116, 12.547], [7.57, 9.342, 12.025], [5.133, 1.395, 16.755], [3.8, 8.004, 14.803], [0.256, 8.316, 16.051], [6.813, 8.374, 19.741], [3.484, 5.942, 15.878], [0.104, 3.583, 17.19], [2.713, 2.199, 17.638], [9.242, 7.729, 15.132], [2.11, 1.882, 12.442], [9.222, 1.263, 18.08], [3.008, 3.117, 19.626]]}, "run_times": ["melt and quench of 2 cells with the learned potential PET-MAD, 64 runs (167 atoms): 2,063 to 5,001 s each on 4 vCPUs (AMD EPYC, Intel Xeon).", "r²SCAN relaxation, 128 runs (167 atoms): 434 to 13,799 s each on 16 vCPUs (AMD EPYC, Intel Xeon).", "HSE06 single point, 4 runs (167 atoms): 563 to 1,136 s each on 16 vCPUs (AMD EPYC, Intel Xeon)."]}